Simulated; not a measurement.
{"formula": "RbLuS2", "space_group": "R-3m", "property": "large polarons", "method": {"name": "r²SCAN+rVV10, by Fröhlich's model and Feynman's solution of it, from the band masses, the Born charges and the vibrations at Γ, with the response to a field in r²SCAN", "program": "dft", "known_error": "In our tests on six simple semiconductors and halides, the electrons' coupling lay within 20% of the value that follows from measurements in five (listed by Devreese, arXiv:cond-mat/0004497) and was half of it in CuCl (whose measured phonon we took from memory), and holes, edges of d or f bands and compounds of Pb, Bi or Po weren't tested."}, "notes": ["Masses are in electron masses, at the polar phonons' energy from each band edge, and α is the Fröhlich coupling. The model leaves out short-range forces, which can trap a carrier whatever its α.", "Here k is in the reciprocal vectors of the cell that is given.", "The remaining notes are on the crystal's structure and ground state.", "The gap in r²SCAN+rVV10 is typically 20 to 30% too narrow, by our tests."], "values": {"electron_frohlich_coupling": 1.82, "electron_polaron_binding_meV": 65, "electron_polaron_mass_m_e": 0.73, "hole_frohlich_coupling": 2.17, "hole_polaron_binding_meV": 77, "hole_polaron_mass_m_e": 1.2, "mean_longitudinal_polar_phonon_meV": 35}, "structure": {"cell": {"a": 3.951, "c": 22.792}, "sites": [["Rb", "3a", 0, 0, 0], ["Lu", "3b", 0, 0, 0.5], ["S", "6c", 0, 0, 0.2302]], "relaxed_in": "r²SCAN+rVV10", "starting_structure": "a measured one from the Crystallography Open Database"}, "ground_state": {"method": "r²SCAN+rVV10", "program": "dft", "energy_above_hull_meV_per_atom": 0, "magnetic_order": "none"}, "notes_on_the_results": {"notes": ["ε∞ is 4.57 and ε₀ is 10.7, and 1/ε∞ − 1/ε₀, as a mean over directions, is 0.124. The longitudinal polar modes that screen most lie between 29 and 37 meV.", "Electrons, at the zone-boundary point k = (0, 0.5, 1): the conductivity mass is 0.49, and α uses ⟨√m⟩² = 0.55. Summed over the polar modes, α is 1.82, and with a mean phonon of 35 meV the length √(ħ/2mω) is 14.2 Å. The polaron is bound by 64.5 meV, and its mass is 0.73. With the band's anisotropy, the coupling is taken to add to the polaron's mass as α = 2.08 would in a round band. By direction and band, the masses run from about 0.30 to 1.6 or more, so one mass stands for them only roughly.", "Holes, at Γ: the conductivity mass is 0.72, and α uses ⟨√m⟩² = 0.78, over 2 bands. Summed over the polar modes, α is 2.17, and with a mean phonon of 34 meV the length √(ħ/2mω) is 12.0 Å. The polaron is bound by 76.5 meV, and its mass is 1.2. With the band's anisotropy, the coupling is taken to add to the polaron's mass as α = 2.57 would in a round band. The bands' mixing, which is left out, would make the polaron heavier. By direction and band, the masses run from about 0.24 to 2.8 or more, so one mass stands for them only roughly."]}, "run_times": {"this_property": ["r²SCAN+rVV10 finite-difference Γ-point phonons with their ground state (4 atoms, 100 k-points): 23 s on 4 vCPUs (AMD EPYC).", "r²SCAN DFPT permittivity and Born charges with their ground state (4 atoms, 100 k-points, further k-points of its own for the field's response): 22 s on 4 vCPUs (AMD EPYC).", "r²SCAN+rVV10 single point with band energies, 2 runs (4 atoms, 100 k-points): 7 s (bands at 98 k-points) and 8 s (bands at 56 k-points) on 4 vCPUs (AMD EPYC).", "Together these used 4.0 vCPU-minutes."]}}